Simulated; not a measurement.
{"formula": "RbK3Au2As2", "space_group": "Pm", "property": "band gap", "method": {"name": "HSE06, without phonons or spin–orbit coupling, but for the values that name the coupling", "program": "dft", "known_error": "In our tests on 150 semiconductors to which it gave 1 to 4 eV, HSE06 missed the measured gap by 0.3 eV on average, and was up to about 1 eV too narrow in ionic ones."}, "notes": ["The change that spin–orbit coupling makes to the gap is from HSE06 made self-consistent with it.", "In our tests on 16 gaps under 4 eV, HSE06 with the coupling was 0.2 eV narrower than measured on average, and it can be 1 eV narrower in an ionic crystal.", "Coordinates of k are in the reciprocal axes of the conventional cell."], "values": {"band_gap_eV": 1.55, "gap_type": "direct", "valence_top_at": "Γ", "conduction_bottom_at": "Γ", "least_direct_gap_eV": 1.55, "band_gap_with_spin_orbit_eV": 1.46, "least_direct_gap_with_spin_orbit_eV": 1.46}, "structure": {"cell": {"a": 6.196, "b": 6.202, "c": 6.364, "beta": 105.41}, "sites": [["Rb", "1a", 0, 0, 0], ["K", "1a", 0.347, 0, 0.662], ["K", "1b", 0.0559, 0.5, 0.3457], ["K", "1b", 0.7079, 0.5, 0.6842], ["Au", "2c", 0.5312, 0.2513, 0.1737], ["As", "1a", 0.7772, 0, 0.4399], ["As", "1b", 0.2767, 0.5, 0.9102]], "relaxed_in": "r²SCAN+rVV10", "starting_structure": "a calculated one from the Open Quantum Materials Database"}, "ground_state": {"method": "r²SCAN+rVV10", "program": "dft", "energy_above_hull_meV_per_atom": 4, "band_gap_eV": 1.21, "band_gap_with_spin_orbit_eV": 1.11, "magnetic_order": "none"}, "notes_on_the_results": {"notes": ["The valence bands are as high at the zone-boundary point k = (0.5, 0, −0.5), to within 0.01 eV."]}, "run_times": {"this_property": ["HSE06 single point with band energies, 2 runs (8 atoms): 18 s (3×3×3 k-mesh, bands at 1 k-point) and 34 s (72 k-points, bands at 4 k-points) on 16 vCPUs (Intel Xeon).", "HSE06+SOC single point with band energies (8 atoms, 3×3×3 k-mesh, bands at 1 k-point): 94 s on 16 vCPUs (Intel Xeon).", "Together these used 39 vCPU-minutes."]}}